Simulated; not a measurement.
{"formula": "Ca3AgAu", "space_group": "Pm", "property": "relaxed structure and formation energy", "method": {"name": "r²SCAN", "program": "dft", "known_error": "On alloys and other crystals with few anions or none in our tests, it missed measured formation enthalpies by 0.05 eV per atom and volumes by 1.5% on average. Its competing phases and elements may have used any of our builds. Put on one zero, their energies agreed within 0.13 meV per atom in nine of ten, but about one magnetic run in fifty ended in another state."}, "notes": ["A learned potential took the relaxation's first steps, and DFT finished it. No distortion of lower symmetry was looked for, except any that an order of spins or orbitals brings, so the crystal may be unstable against one.", "The values with spin–orbit coupling rest on a further run, with no atom moved. All the others leave it out.", "The hull is built from a list of measured and predicted phases of these elements, in the same method. Most of those were relaxed by a learned potential and then loosely by DFT, which in a few left the potential's cell as it was.", "In our tests the cohesive energies of 22 transition metals missed by 0.4 eV per atom on average, and a compound carries its elements' errors in proportion.", "The states at the Fermi level are averaged over about 0.1 eV.", "A label such as Ca1 counts that element's sites, in the structure's order.", "The formation energy is relative to fcc Ca, fcc Ag and fcc Au.", "Our list of phases has no other structure of this formula, so none was compared."], "caution": "Some of these results are doubtful; see the notes after them.", "values": {"formation_energy_eV_per_atom": -0.417, "energy_above_hull_meV_per_atom": 100, "cohesive_energy_eV_per_atom": 2.93, "band_gap_eV": 0.0, "states_at_fermi_level_per_eV_per_atom": 0.57, "unenhanced_sommerfeld_coefficient_mJ_per_K2_per_mol_of_atoms": 1.35, "density_g_per_cm3": 4.69, "volume_Å3_per_atom": 30.11, "magnetic_order": "none", "formation_energy_with_spin_orbit_eV_per_atom": -0.423, "band_gap_with_spin_orbit_eV": 0.0, "states_at_fermi_level_with_spin_orbit_per_eV_per_atom": 0.58, "dimensions_of_bonding": 3, "is_polar": true, "nearest_neighbours_Å": {"Ag–Ag": 2.8, "Ca–Au": 2.86, "Ca–Ag": 2.96}, "neighbours": {"Ca1": "4 Ag (2 at 3.27 and 2 at 3.60 Å), 2 Au at 3.28 Å and 3 Ca (2 at 3.81 and 1 at 3.96 Å)", "Ca2": "2 Ag at 3.10 Å, 1 Au at 3.18 Å and 5 Ca (2 at 3.57, 1 at 3.61 and 2 at 3.79 Å)", "Ca3": "3 Au (1 at 2.96 and 2 at 2.98 Å), 2 Ag at 3.13 Å and 5 Ca at 3.61 to 3.96 Å", "Ca4": "4 Ag (2 at 3.08 and 2 at 3.25 Å), 3 Au (1 at 3.23 and 2 at 3.25 Å) and 3 Ca (1 at 3.62 and 2 at 3.63 Å)", "Ca5": "3 Au (1 at 2.86 and 2 at 2.88 Å), 1 Ag at 2.96 Å and 7 Ca at 3.57 to 3.92 Å", "Ca6": "2 Au at 2.97 Å (90° apart), 1 Ag at 3.28 Å and 5 Ca (2 at 3.79, 2 at 3.83 and 1 at 3.92 Å)", "Ag1": "1 Ag at 2.80 Å, 1 Au at 2.98 Å and 7 Ca at 3.13 to 3.28 Å", "Ag2": "1 Ag at 2.80 Å and 7 Ca (5 at 2.96 to 3.10 and 2 at 3.60 Å)", "Au1": "7 Ca at 2.88 to 3.23 Å", "Au2": "7 Ca at 2.86 to 3.28 Å and 1 Ag at 2.98 Å"}, "lowest_mixture_of_other_formulas": [{"formula": "Ca5AgAu2", "space_group": "I4/mcm", "share_of_atoms": 0.8, "formation_energy_eV_per_atom": -0.569, "structure_is_from": "Alexandria"}, {"formula": "CaAg", "space_group": "Cmcm", "share_of_atoms": 0.2, "formation_energy_eV_per_atom": -0.306, "structure_is_from": "the Materials Project"}], "energy_above_that_mixture_meV_per_atom": 100}, "structure": {"cell": {"a": 7.97, "b": 4.202, "c": 9.254, "beta": 103.65}, "sites": [["Ca", "1a", 0, 0, 0], ["Ca", "1a", 0.0344, 0, 0.5177], ["Ca", "1a", 0.4092, 0, 0.8259], ["Ca", "1a", 0.5925, 0, 0.2224], ["Ca", "1b", 0.2628, 0.5, 0.3174], ["Ca", "1b", 0.6912, 0.5, 0.6308], ["Ag", "1b", 0.6823, 0.5, -0.0166], ["Ag", "1b", 0.8829, 0.5, 0.2758], ["Au", "1a", 0.4321, 0, 0.5115], ["Au", "1b", 0.3219, 0.5, 0.0238]], "relaxed_in": "r²SCAN", "before_relaxation": {"source": "a calculated one from the Alexandria database", "space_group": "Pm", "cell": {"a": 7.973, "b": 4.147, "c": 9.575, "beta": 107.38}, "sites": [["Ca", "1a", 0, 0, 0], ["Ca", "1a", 0.042, 0, 0.6092], ["Ca", "1a", 0.4565, 0, 0.8906], ["Ca", "1a", 0.55, 0, 0.2794], ["Ca", "1b", 0.1927, 0.5, 0.3404], ["Ca", "1b", 0.6705, 0.5, 0.6624], ["Ag", "1b", 0.728, 0.5, 0.0792], ["Ag", "1b", 0.8378, 0.5, 0.3939], ["Au", "1a", 0.3936, 0, 0.5546], ["Au", "1b", 0.3098, 0.5, 0.0628]]}}, "notes_on_the_results": {"notes": ["The crystal's relaxation moved far from the starting structure.", "No lower state came from starting with parallel or opposed spins."]}, "run_times": {"relaxation_and_ground_state": ["The learned potential PET-MAD, first guess at the structure, which DFT may not use (10 atoms): 12 s on 4 vCPUs (Intel Xeon).", "r²SCAN single point, 2 runs (10 atoms): 45 s (120 k-points, light settings) and 2.1 min (36 k-points, spin-polarised) on 4 vCPUs (Intel Xeon).", "r²SCAN single point, 11 runs (10 atoms): from 15 s (320 k-points) to 94 s (120 k-points, spin-polarised, light settings) on 16 vCPUs, summing to 6.1 min.", "r²SCAN relaxation, 2 runs (10 atoms, 140 k-points): 21 s (4 steps) and 51 s (8 steps) on 16 vCPUs (Intel Xeon).", "r²SCAN single point with band energies (10 atoms, 150 k-points, bands at 216 k-points): 34 s on 16 vCPUs (Intel Xeon).", "r²SCAN single point with density of states (10 atoms, 72 k-points, 576-point k-mesh for the density of states): 3.5 min on 16 vCPUs (Intel Xeon).", "r²SCAN+SOC single point with density of states (10 atoms, 72 k-points, 576-point k-mesh for the density of states): 4.2 min on 16 vCPUs (Intel Xeon).", "Together these used 4.3 vCPU-hours."]}}